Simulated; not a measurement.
{"material": "amorphous As₁₁Se₈₉", "family": "infrared chalcogenide glasses", "design": {"base": "Se", "second": "As", "second_percent": 11, "third": null, "third_percent": 0, "fourth": null, "fourth_percent": 0}, "nominal_atomic_percent": {"As": 11.0, "Se": 89.0}, "method": "One cell of this glass, which learned potentials quenched from the melt and DFT then relaxed. One cell's values scatter about the glass's. The melts were cooled under a load, which was chosen to bring six trial glasses near their measured densities. So fast a quench leaves more disorder than a real glass has, and the composition may really crystallise or unmix. VASP then calculated the cells in r²SCAN+rVV10 at one k-point, without spin. A cell counts as relaxed if no force is over 0.15 eV/Å. A learned potential proposes how the ions follow a strain or a field, and directions in which it slides are pinned. That can leave one cell's modulus a fifth too high. The moduli are Voigt's averages, an upper bound. Neighbours are counted within 0.4 Å of the sum of their covalent radii but not across four-membered rings, and their means are over the atoms. The mean bond length averages each kind of bond's median. The formation energy is from the elements' crystals and molecules, whose runs had their own cutoff and k-meshes, with no correction. The electrons' responses are plain r²SCAN's. The spectrum is of independent electrons on a finer mesh, with the empty bands raised by HSE06's shift. Tauc's line is fitted where α is 100,000 to 400,000 per cm. The index is at 1550 nm, from that spectrum alone. The index leaves out the defects' absorption, below the Tauc gap or under 0.25 eV in r²SCAN. A nearly gapless cell's index can be a fifth from the others'.", "check_against_measurements": {"summary": "Against measurements on chalcogenide films and glasses, this method's mean error, and its root-mean-square error in a change, were: density 3% low and 4% (32 cases, and 1 with no value); Young's modulus 14% low and 20% (32 cases); index 7% high and 11% (18 cases); dielectric constant κ 4% high and 24% (8 cases, and 2 with no value); Tauc gap 22% low and 29% (27 cases). Over amorphous materials of all sorts, they were 1% high and 2% for 50 bond lengths, and 1% high and 13% for 53 coordination numbers. Between like materials the Tauc gap did no better than predicting no change. There were too few cases to judge dielectric constant κ. No formation energy or thermal conductivity was compared.", "properties": {"density": {"bar": "met", "least_change_taken_as_resolved": "10%"}, "Young's modulus": {"bar": "missed, with an error in a change of 20%, against a bar of 13% and 44% for predicting no change", "least_change_taken_as_resolved": "22%"}, "refractive index": {"bar": "missed, with an error in a change of 11%, against a bar of 3.5% and 22% for predicting no change", "least_change_taken_as_resolved": "13%"}, "mean bond length": {"bar": "missed, with an error in a change of 2.7% among films, against a bar of 2% and 22% for predicting no change", "least_change_taken_as_resolved": "4%"}, "mean coordination number": {"bar": "missed, with an error in a change of 13% (15% among films), against a bar of 10% and 69% for predicting no change", "least_change_taken_as_resolved": "17%"}}, "failed": {"Tauc gap, between like materials": "an error in a change of 29%, against a bar of 9% and 24% for predicting no change"}}, "atoms_in_the_cell": {"As": 12, "Se": 91}, "density_g_per_cm3": 4.268, "youngs_modulus_gpa": 12.309, "mean_coordination": 2.117, "mean_bond_length_angstrom": 2.377, "formation_energy_ev_per_atom": 0.049, "refractive_index": 2.714, "tauc_gap_ev": 1.438, "bulk_modulus_gpa": 10.631, "shear_modulus_gpa": 4.709, "electronic_dielectric_constant": 7.188, "hse06_gap_between_levels_at_gamma_ev": 1.742, "failures": [], "structure_from_the_learned_potential": {"cubic_cell_side_angstrom": 14.636, "positions_angstrom": {"As": [[1.936, 10.641, 10.983], [9.546, 10.314, 10.894], [2.021, 5.47, 0.931], [3.225, 2.155, 1.088], [4.825, 3.624, 5.389], [9.104, 13.201, 6.038], [6.398, 10.783, 5.396], [0.389, 7.86, 3.102], [12.141, 11.396, 0.501], [9.407, 8.2, 2.718], [13.657, 7.006, 6.093], [4.694, 12.604, 9.209]], "Se": [[0.761, 9.375, 12.632], [3.596, 11.887, 0.355], [10.477, 14.172, 2.775], [7.489, 0.403, 14.329], [6.963, 13.076, 4.947], [3.927, 6.457, 10.231], [8.462, 13.029, 8.419], [10.498, 13.189, 0.657], [14.541, 2.836, 5.942], [8.034, 8.856, 12.07], [8.638, 9.931, 5.644], [2.832, 4.713, 4.631], [1.179, 4.335, 7.33], [7.033, 7.914, 2.676], [13.006, 8.329, 1.76], [10.045, 8.813, 0.484], [14.232, 5.779, 4.092], [3.84, 2.486, 7.276], [7.107, 13.043, 0.905], [4.648, 1.669, 3.92], [10.452, 5.48, 5.757], [11.031, 6.546, 12.405], [11.494, 1.25, 6.297], [8.283, 3.968, 8.215], [2.996, 7.603, 0.318], [13.051, 11.425, 2.747], [0.713, 11.034, 2.323], [0.531, 13.965, 0.179], [14.606, 9.021, 5.18], [13.1, 12.852, 10.81], [6.066, 3.256, 11.237], [2.595, 11.954, 5.421], [12.662, 1.662, 13.66], [11.705, 2.563, 1.007], [1.817, 9.221, 8.971], [14.342, 0.175, 10.963], [12.892, 6.083, 0.968], [7.831, 14.424, 12.112], [4.189, 10.07, 11.599], [4.92, 13.267, 1.709], [5.017, 12.266, 11.564], [1.696, 12.847, 3.455], [11.827, 9.621, 11.624], [10.122, 13.884, 11.847], [11.344, 7.641, 5.646], [9.515, 5.73, 9.118], [1.311, 1.517, 4.622], [7.527, 3.113, 1.825], [12.059, 3.948, 8.572], [13.166, 6.13, 13.291], [6.234, 10.206, 2.86], [10.407, 4.712, 3.55], [1.091, 2.199, 2.3], [11.042, 1.431, 12.007], [5.469, 0.202, 9.389], [2.502, 13.51, 13.641], [9.399, 9.193, 8.773], [2.236, 7.532, 12.714], [8.057, 4.969, 3.145], [7.987, 2.544, 10.039], [4.941, 5.744, 8.262], [12.326, 0.981, 2.619], [6.767, 11.444, 8.429], [1.488, 14.546, 7.79], [6.604, 5.385, 11.986], [5.41, 7.748, 7.108], [9.993, 4.505, 13.02], [4.139, 4.35, 1.089], [1.588, 2.408, 13.88], [3.997, 9.75, 2.739], [12.675, 8.275, 9.913], [7.852, 7.483, 9.206], [13.544, 9.827, 8.383], [7.966, 5.207, 13.913], [6.915, 1.429, 3.334], [1.854, 14.345, 10.087], [12.462, 13.193, 8.476], [1.591, 4.711, 13.301], [0.917, 3.367, 9.45], [11.559, 11.124, 7.887], [9.541, 10.46, 3.536], [5.385, 0.675, 7.092], [8.309, 10.049, 14.092], [9.196, 0.985, 5.864], [3.368, 8.1, 6.02], [11.621, 1.571, 8.605], [13.87, 12.289, 13.731], [3.629, 6.885, 4.016], [0.899, 12.403, 6.988], [1.702, 6.987, 9.658], [13.538, 4.276, 10.316]]}}, "structure_relaxed_by_dft": {"cubic_cell_side_angstrom": 14.652, "positions_angstrom": {"As": [[2.005, 10.716, 11.02], [9.586, 10.24, 10.979], [1.995, 5.647, 0.936], [3.144, 2.306, 1.209], [4.736, 3.634, 5.597], [9.089, 13.206, 5.967], [6.431, 10.77, 5.348], [0.277, 7.804, 3.136], [12.268, 11.492, 0.255], [9.503, 8.177, 2.667], [13.58, 7.05, 6.165], [4.775, 12.634, 9.211]], "Se": [[0.79, 9.404, 12.606], [3.722, 12.037, 0.261], [10.612, 14.111, 2.672], [7.674, 0.411, 14.457], [6.905, 13.103, 4.974], [3.895, 6.446, 10.198], [8.518, 13.028, 8.372], [10.583, 13.236, 0.519], [14.536, 2.846, 6.078], [8.098, 8.78, 12.17], [8.683, 9.962, 5.693], [2.76, 4.761, 4.806], [1.149, 4.366, 7.488], [7.113, 7.939, 2.568], [12.974, 8.21, 1.662], [10.195, 9.123, 0.526], [14.179, 5.761, 4.198], [3.738, 2.466, 7.472], [7.219, 13.112, 1.058], [4.573, 1.707, 4.077], [10.395, 5.38, 5.797], [10.944, 6.527, 12.556], [11.523, 1.145, 6.21], [8.277, 3.906, 8.231], [3.043, 7.772, 0.348], [13.083, 11.342, 2.54], [0.723, 10.959, 2.175], [0.651, 14.116, 0.178], [14.449, 9.057, 5.153], [13.105, 12.908, 10.739], [6.02, 3.248, 11.236], [2.545, 11.828, 5.249], [12.7, 1.665, 13.585], [11.68, 2.525, 0.908], [1.87, 9.325, 8.969], [14.382, 0.214, 10.76], [12.889, 5.92, 0.996], [7.858, 14.496, 12.201], [4.25, 10.072, 11.621], [4.993, 13.318, 1.769], [5.111, 12.258, 11.569], [1.704, 12.804, 3.287], [11.909, 9.557, 11.684], [10.129, 13.928, 11.788], [11.235, 7.564, 5.69], [9.57, 5.642, 9.127], [1.233, 1.479, 4.722], [7.421, 3.076, 1.911], [12.05, 3.822, 8.448], [13.113, 5.991, 13.329], [6.322, 10.21, 2.79], [10.419, 4.624, 3.576], [1.027, 2.3, 2.466], [11.101, 1.439, 11.913], [5.631, 0.178, 9.462], [2.655, 13.724, 13.656], [9.376, 9.12, 8.863], [2.318, 7.618, 12.735], [8.092, 4.976, 3.101], [7.99, 2.546, 10.105], [4.923, 5.737, 8.244], [12.419, 0.972, 2.492], [6.833, 11.439, 8.394], [1.493, 14.481, 7.586], [6.508, 5.384, 12.026], [5.444, 7.765, 7.133], [9.871, 4.478, 13.132], [4.093, 4.492, 1.224], [1.431, 2.608, 14.088], [4.085, 9.734, 2.707], [12.636, 8.189, 9.946], [7.895, 7.375, 9.348], [13.452, 9.751, 8.372], [7.828, 5.183, 13.98], [6.846, 1.473, 3.529], [1.848, 14.291, 9.885], [12.467, 13.147, 8.379], [1.662, 4.864, 13.318], [0.856, 3.508, 9.64], [11.478, 11.079, 7.949], [9.633, 10.398, 3.578], [5.41, 0.76, 7.197], [8.363, 10.143, 14.103], [9.233, 0.984, 5.731], [3.404, 8.151, 6.051], [11.607, 1.431, 8.529], [14.074, 12.461, 13.657], [3.642, 6.855, 4.089], [0.88, 12.309, 6.835], [1.673, 7.107, 9.65], [13.346, 4.304, 10.286]]}}, "run_times": ["melt and quench on a learned NEP in LAMMPS, and an anneal on PET-MAD-S 1.6, 6 runs (97 to 104 atoms): 921 to 1,089 s each on 4 vCPUs (AMD EPYC).", "r²SCAN+rVV10 relaxation in VASP, 6 runs (97 to 104 atoms): 697 to 2,549 s each on 16 vCPUs (AMD EPYC).", "r²SCAN response to a field in VASP, with no result, 2 runs: 76 to 107 s each on 16 vCPUs (AMD EPYC, Intel Xeon).", "r²SCAN+rVV10 elastic constants in VASP, 3 runs (97 to 104 atoms): 1,055 to 1,235 s each on 16 vCPUs (AMD EPYC, Intel Xeon).", "HSE06 levels in VASP, 4 runs (97 to 104 atoms): 191 to 1,190 s each on 16 vCPUs (AMD EPYC, Intel Xeon).", "r²SCAN optical spectrum in VASP, 4 runs (97 to 104 atoms): 484 to 538 s each on 16 vCPUs (AMD EPYC, Intel Xeon).", "r²SCAN response to a field in VASP, 2 runs (98 to 103 atoms): 2,765 to 3,218 s each on 16 vCPUs (AMD EPYC, Intel Xeon).", "r²SCAN+rVV10 force constants in VASP, with no result: 251 s on 16 vCPUs (AMD EPYC).", "r²SCAN+rVV10 elastic constants in VASP, with no result, 3 runs: 222 to 980 s each on 16 vCPUs (AMD EPYC, Intel Xeon).", "r²SCAN+rVV10 force constants in VASP (103 atoms): 735 s on 16 vCPUs (AMD EPYC)."]}